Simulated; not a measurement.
{"title": "InCH₃(g) → InCH₃*, on H-covered GaN(0001)", "sort": "adsorption of a growth species", "process": "epitaxy on GaN from the vapour, or its doping, pretreatment or contamination", "equation": "InCH₃(g) → InCH₃*", "surface": "H-covered GaN(0001): the face that ends in Ga. Three top atoms in four bear H. In the equation, * marks a group on the surface.", "molecules": ["monomethylindium"], "series": [{"series": "adsorption of a growth species, as the reaction changes (crystal: GaN; face: (0001); cover: H; with one top atom in four uncovered)", "what_changes": "the reaction", "here": "InCH₃(g) → InCH₃*"}, {"series": "adsorption of a growth species, as the crystal changes (reaction: InCH₃(g) → InCH₃*; face: (0001); cover: H; with one top atom in four uncovered)", "what_changes": "the crystal", "here": "GaN"}, {"series": "adsorption of a growth species, as the face changes (reaction: InCH₃(g) → InCH₃*; crystal: GaN; cover: H)", "what_changes": "the face", "here": "(0001), with one top atom in four uncovered"}], "method": {"slab": "The slab has 8 atomic layers, and was built at the bulk's r²SCAN+rVV10 lattice constants. Its lowest two layers are held, as is the underside's ending of H on three dangling bonds in four and BF₃ on the fourth. The top's reconstruction and cover were chosen, and weren't tested against others. For this record DFT relaxed all but the 45 held atoms of the slab's 126 (Ga₄₈B₃N₄₈H₁₈F₉), in a periodic cell of 11.01 by 11.01 Å at 120° (1.05 nm²) that is 27.5 Å high.", "dft": "Plane-wave PAW DFT in our DFT code, with a cutoff of 570 eV (around which the plane waves fade out), a 2×2 mesh of k-points shifted from Γ by 0.5 and 0.5 of a step, Gaussian smearing of 0.02 eV and a dipole correction. Each gas is one molecule in a box, at the same cutoff. Structures were converged on r²SCAN+rVV10's own forces, to 0.03 eV/Å unless a doubt says otherwise, by our optimiser, in which a learned potential only chooses the next point. Each energy is then a single point with a search for lower electronic states, magnetic ones included. The values in HSE06-D3(BJ), rev-vdW-DF2, RPBE and ωB97M-V are such single points on r²SCAN+rVV10's structures, and not those methods' own minima or saddles. RPBE has no dispersion term, so can put a state that dispersion binds, as it does a large adsorbed molecule, far too high.", "search": "Where a state's sites or forms were searched, that was done with the potential PET-MAD (PET-MAD-S 1.6, learned from r²SCAN without spin), with D3(BJ) added. DFT relaxed the lowest few, and its lowest is given, passing over any that were seen to have split or swapped atoms. A lower form may exist."}, "known_errors": ["This sort of step hasn't been checked against measurements. Where 17 of our saddles' energies from the gas were set against experiments, mostly for small molecules on silicon and metals, r²SCAN+rVV10 was off by 0.38 eV on average (70% of their mean size), and too low in 16. On the same structures the error was 0.30 eV (55%) in rev-vdW-DF2, 0.28 eV (51%) in RPBE.", "On our structures, mostly of non-metals, VASP's single points repeated 133 of r²SCAN+rVV10's barriers to 0.008 eV on average (1% of their mean size), and 159 reaction energies to 0.012 eV (1%). A finer k-mesh moved such values by under 0.01 eV on average (under 1%), and by 0.17 eV at most.", "Energies are electronic ones, extrapolated to no smearing, with no zero-point, thermal or entropy terms and no spin–orbit coupling. They hold for this slab and coverage, and the slab's size wasn't varied for this case."], "values": [{"quantity": "adsorption energy", "definition": "The energy with the molecule in the lowest place that was found, less that of the surface and the molecule apart, so it's negative where it binds. No path from the gas was calculated. Forms in which it takes a covering atom from the surface, which can lie lower, were passed over.", "eV": {"r²SCAN+rVV10": -2.35, "HSE06-D3(BJ)": -2.42, "rev-vdW-DF2": -1.97, "RPBE": -1.37, "ωB97M-V": -2.21}, "agreement": "The slab's 4 methods with dispersion agree on the sign, and span 0.45 eV, or 19% of r²SCAN+rVV10's value. RPBE, without dispersion, has the same sign as r²SCAN+rVV10."}], "states": {"about": "All of these are r²SCAN+rVV10's, unless a key names another method. An atom's number is its place in the cell, and a bonded neighbour is any atom within about 1.3 times the sum of the covalent radii, which at a saddle can be a mere contact. A slab's gap and edges are those of the whole thin slab at its k-points, surface states and underside included, so they aren't the material's own. Those points omit Γ, so they can overstate even the slab's gap, and serve only to compare states. Where a molecule has no bound empty level, its LUMO is a state of its box. The dipole is the whole cell's, and is positive where its positive end is on top.", "each": [{"state": "the surface", "formula": "Ga₄₈B₃N₄₈H₁₈F₉", "forms_relaxed_by_dft": 1, "gap_eV": {"r²SCAN+rVV10": 3.24, "HSE06-D3(BJ)": 4.14}, "band_edges_from_the_vacuum_eV": {"r²SCAN+rVV10": {"highest_filled": -7.14, "lowest_empty": -3.9}, "HSE06-D3(BJ)": {"highest_filled": -7.66, "lowest_empty": -3.53}}, "dipole_e_Å": 0.64}, {"state": "InCH₃ in the gas", "formula": "InCH₃", "bonded_neighbours_Å": {"In1": "C2 2.23", "C2": "H4 1.09, H5 1.09, H3 1.09, In1 2.23"}, "bader_charges_e": {"In1": 0.51, "C2": -0.44}, "homo_lumo_gap_eV": {"r²SCAN+rVV10": 2.76, "HSE06-D3(BJ)": 3.22}}, {"state": "InCH₃ on the surface", "formula": "Ga₄₈InB₃CH₂₁N₄₈F₉", "forms_relaxed_by_dft": 5, "bonded_neighbours_Å": {"In127": "C128 2.15, Ga10 2.60, Ga8 3.33", "C128": "H129 1.09, H131 1.09, H130 1.09, In127 2.15"}, "bader_charges_e": {"In127": 0.81, "C128": -0.37}, "gap_eV": {"r²SCAN+rVV10": 2.96, "HSE06-D3(BJ)": 3.67}, "band_edges_from_the_vacuum_eV": {"r²SCAN+rVV10": {"highest_filled": -6.06, "lowest_empty": -3.1}, "HSE06-D3(BJ)": {"highest_filled": -6.41, "lowest_empty": -2.74}}, "dipole_e_Å": 1.1, "positions_Å": "Ga8 6.39 4.79 16.39; Ga10 3.67 6.35 16.41; In127 4.22 5.51 18.81; C128 4.60 4.99 20.86; H129 4.85 3.93 20.93; H130 5.43 5.59 21.22; H131 3.71 5.19 21.46"}]}, "run_times": ["relaxations with the learned potential PET-MAD and D3(BJ) (131 atoms): 104 s on 8 vCPUs (AMD EPYC).", "r²SCAN+rVV10 relaxation in our DFT code, with the learned potential PET-MAD choosing the steps, 6 runs (126 to 131 atoms): 74 to 1,238 s each on 16 vCPUs (AMD EPYC, Intel Xeon).", "r²SCAN+rVV10 single point in our DFT code, with a search for lower electronic states, 6 runs (126 to 131 atoms): 187 to 455 s each on 16 vCPUs (AMD EPYC, AMD EPYC 9755, Intel Xeon).", "rev-vdW-DF2 single point in our DFT code, with a search for lower electronic states, 2 runs (126 to 131 atoms): 119 to 148 s each on 16 vCPUs (AMD EPYC, Intel Xeon).", "RPBE single point in our DFT code, with a search for lower electronic states, 2 runs (126 to 131 atoms): 90 to 125 s each on 16 vCPUs (AMD EPYC, Intel Xeon).", "HSE06-D3(BJ) single point in our DFT code, with a search for lower electronic states (126 atoms): 26 s on one H200.", "ωB97M-V single point in our DFT code, with a search for lower electronic states (126 atoms): 62 s on one H200.", "r²SCAN+rVV10 relaxation of a molecule in our DFT code, with the learned potential PET-MAD choosing the steps (5 atoms): 23 s on 8 vCPUs (AMD EPYC).", "r²SCAN+rVV10 single point of a molecule in our DFT code, with a search for lower electronic states (5 atoms): 34 s on 8 vCPUs (AMD EPYC).", "rev-vdW-DF2 single point of a molecule in our DFT code, with a search for lower electronic states (5 atoms): 37 s on 8 vCPUs (Intel Xeon).", "RPBE single point of a molecule in our DFT code, with a search for lower electronic states (5 atoms): 22 s on 8 vCPUs (Intel Xeon).", "HSE06-D3(BJ) single point of a molecule in our DFT code, with a search for lower electronic states (5 atoms): 44 s on 8 vCPUs (Intel Xeon).", "ωB97M-V single point of a molecule in our DFT code, with a search for lower electronic states (5 atoms): 108 s on 8 vCPUs (Intel Xeon).", "HSE06-D3(BJ) single point in our DFT code, with a search for lower electronic states (131 atoms): 2,562 s on 16 vCPUs (Intel Xeon).", "a run of our DFT code that needed more memory (131 atoms): 1,146 s on 16 vCPUs (AMD EPYC 9R45).", "ωB97M-V single point in our DFT code, with a search for lower electronic states (131 atoms): 3,667 s on 32 vCPUs (AMD EPYC 9755)."]}